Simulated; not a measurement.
{"formula": "La2MgIn", "space_group": "Pmmm", "property": "electric field gradients and quadrupole couplings", "method": {"name": "r²SCAN", "program": "dft", "known_error": "In our tests on 74 crystals, 83 quadrupole couplings of various elements lay typically 10% from the measured ones, and within 25% four times in five, though small ones can be far off."}, "notes": ["The gradients are for atoms at rest. Vzz is the tensor's principal value of largest size. A coupling is the size of eQVzz/h, for the isotope's tabulated quadrupole moment Q (Stone, IAEA, INDC(NDS)-0833, 2021).", "Spin–orbit coupling is left out, which can move the gradients at and beside In. In our tests it moved some heavy elements' by next to nothing, and Bi's in Bi₂Se₃ by over half."], "caution": "Some of these results are doubtful; see the notes after them.", "values": {"sites": {"La": {"Vzz_1e21_V_per_m2": -9.84, "asymmetry": 0.52, "isotope": "139La", "quadrupole_coupling_size_MHz": 49.0, "highest_NQR_line_MHz": 10.2}, "Mg": {"Vzz_1e21_V_per_m2": 0.73, "asymmetry": 0.1, "isotope": "25Mg", "quadrupole_coupling_size_MHz": 3.53, "highest_NQR_line_MHz": 1.06}, "In": {"Vzz_1e21_V_per_m2": -10.4, "asymmetry": 0.95, "Vzz_axis": "along b", "isotope": "115In", "quadrupole_coupling_size_MHz": 194, "highest_NQR_line_MHz": 29.9}}}, "structure": {"cell": {"a": 3.693, "b": 4.615, "c": 7.247}, "sites": [["La", "2q", 0, 0, 0.2638], ["Mg", "1f", 0.5, 0.5, 0], ["In", "1h", 0.5, 0.5, 0.5]], "relaxed_in": "r²SCAN", "starting_structure": "a calculated one from the Alexandria database"}, "ground_state": {"method": "r²SCAN", "program": "dft", "energy_above_hull_meV_per_atom": 38, "magnetic_order": "none"}, "notes_on_the_results": {"notes": ["By Löwdin's projections, In's p orbital along the axis of Vzz holds 0.81 electrons, and the two across it 0.79 each on average. These counts move charge from anions to cations, so they compare only between sites with like neighbours, and to about 0.03 electron. In our tests an imbalance of under 0.2 electron followed the gradient poorly.", "At La and Mg, a coarser mesh of k-points may change the gradient by up to a quarter, or by 0.04 × 10²¹ V/m² where it is small.", "Where the asymmetry is near 1, Vzz's sign and axis say little.", "The remaining notes are on the crystal's structure and ground state.", "Another structure of this formula, one built by analogy with a form of Pr₂MgIn, in space group Fm-3m, lies 27 meV per atom below the crystal."]}, "run_times": {"this_property": ["r²SCAN single point with electric field gradients, 2 runs (4 atoms): 21 s (3,120 k-points) and 35 s (7,854 k-points) on 16 vCPUs (Intel Xeon).", "r²SCAN single point (4 atoms, 1,694 k-points): 44 s on 4 vCPUs (Intel Xeon).", "Together these used 18 vCPU-minutes."]}}